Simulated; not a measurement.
{"formula": "Ca5CuO6", "space_group": "C2/m", "property": "dielectric response", "method": {"name": "r²SCAN finite displacements for the vibrations and the Born charges, by forces and Berry phases, and HSE06 perturbation theory for the electronic permittivity, at 0 K, in its magnetic order", "program": "dft", "known_error": "In our tests of this method on magnetic insulators in which HSE06 gave a value, most of them with a U, the electronic permittivity was typically 5% from the measured one (12 crystals, whose mean errors reached 10%), and the static one typically 7% (15, many measured at room temperature, whose mean errors reached 21%)."}, "notes": ["Perturbation theory here doesn't take r²SCAN with spin, so the electronic permittivity is HSE06's, on the same structure.", "The indices and the reflectance, at normal incidence, hold well below the gap and above the vibrations, and the polarisability is by Clausius and Mossotti's relation. A single permittivity is a mean over directions, and the single index and the reflectance follow from the mean electronic permittivity. The principal indices are listed lowest first, and the birefringence is their spread.", "Tensors have x along a and y in the plane of a and b, and a Born tensor is that of the atom at its site's listed position, with a row for each direction of the field. An element's sites are numbered in the structure's order.", "The listed frequencies are harmonic, at Γ and transverse, with each degenerate set given once. Stability away from Γ wasn't calculated.", "The remaining notes are on the crystal's structure and ground state.", "r²SCAN can choose the wrong magnetic order, or give one to a crystal that really has none."], "caution": "Some of these results are doubtful; see the notes after them.", "structure": {"cell": {"a": 5.713, "b": 10.109, "c": 5.704, "beta": 107.64}, "sites": [["Ca", "2a", 0, 0, 0], ["Ca", "4g", 0, 0.3359, 0], ["Ca", "4h", 0, 0.1698, 0.5], ["Cu", "2d", 0, 0.5, 0.5], ["O", "4i", 0.2747, 0, 0.7223], ["O", "8j", 0.2428, 0.1662, 0.2427]], "relaxed_in": "r²SCAN", "starting_structure": "a calculated one from the Alexandria database"}, "values": {"static_permittivity": 22.5, "electronic_permittivity": 3.69, "ionic_permittivity": 18.9, "refractive_index": 1.92, "principal_refractive_indices": [1.906, 1.915, 1.944], "birefringence": 0.038, "reflectance_below_the_gap": 0.1, "electronic_polarisability_Å3_per_formula_unit": 17.7, "static_permittivity_tensor": [[20.1, 0, 7.0], [0, 21.3, 0], [7.0, 0, 26.2]], "electronic_permittivity_tensor": [[3.74, 0, -0.05], [0, 3.63, 0], [-0.05, 0, 3.71]], "born_charges_e": [{"site": "Ca1", "mean": 2.51, "tensor": [[2.62, 0, 0.05], [0, 2.25, 0], [0.06, 0, 2.66]]}, {"site": "Ca2", "mean": 2.4, "tensor": [[2.17, 0, -0.16], [0, 2.39, 0], [-0.06, 0, 2.63]]}, {"site": "Ca3", "mean": 2.34, "tensor": [[2.59, 0, 0], [0, 2.39, 0], [-0.09, 0, 2.05]]}, {"site": "Cu", "mean": 1.92, "tensor": [[2.01, 0, -0.09], [0, 1.82, 0], [-0.09, 0, 1.93]]}, {"site": "O1", "mean": -2.21, "tensor": [[-2.38, 0, 0.3], [0, -2.06, 0], [0.28, 0, -2.21]]}, {"site": "O2", "mean": -2.37, "tensor": [[-2.35, 0.06, -0.06], [0.02, -2.38, 0.07], [-0.06, 0.06, -2.38]]}], "infrared_active_frequencies_cm-1": [69, 90, 149, 191, 198, 216, 259, 267, 271, 294, 317, 337, 355, 362, 371, 410, 419, 462], "permittivity_that_each_adds": [5.53, 2.57, 1.04, 0.15, 0.01, 0.45, 2.81, 0.94, 2.98, 0.08, 0.8, 0.07, 0.24, 0.38, 0.04, 0.74, 0.02, 0.0], "other_optical_frequencies_cm-1": [107, 213, 234, 234, 267, 285, 297, 318, 330, 356, 365, 393, 415, 429, 498], "highest_polar_longitudinal_frequency_cm-1": 610}, "ground_state": {"method": "r²SCAN", "program": "dft", "energy_above_hull_meV_per_atom": 94, "magnetic_order": "antiferromagnetic", "kind_of_order_is_decided_in_this_method": false}, "notes_on_the_results": {"notes": ["Of the 18.9 that the ions add to the mean permittivity, 5.53 comes from the vibration at 69 cm⁻¹ (kinetic energy 71% Cu and 19% O), 2.98 from that at 271 cm⁻¹ (63% O and 35% Ca) and 2.81 from that at 259 cm⁻¹ (58% O and 40% Ca). The polar vibrations' mean frequency, weighted by what each adds and taken over inverse squares, is 107 cm⁻¹.", "The lowest optical vibration's kinetic energy is 71% Cu and 19% O, and the highest one's 100% O.", "Where the gap without exact exchange is narrow or closed, as it is here, HSE06's electronic permittivity can be far off.", "The structure's symmetry forbids piezoelectricity.", "For comparison, the crystal was relaxed again and calculated wholly in PBEsol, with a U of 7 eV on Cu. Its volume there is 1.6% smaller. Its gap on the k-mesh is then 1.21 eV. That gives a mean electronic permittivity of 4.69 and a static one of 23.0, with the lowest vibration at 76 cm⁻¹. That relaxation, and any run in PBEsol with phonons or Berry phases, count in this record's times, but not in its values.", "The remaining notes are on the crystal's structure and ground state.", "The magnetic order is undecided, since the lowest states are too close to rank with confidence.", "The gap depends on the order: in r²SCAN and on the same k-points, another state, with a net moment of 1.0 μB per formula unit, has a gap that is 0.10 eV narrower.", "Without a U, the gap in r²SCAN of a compound with moments on an open d shell can be several times too narrow."]}, "run_times": {"this_property": ["r²SCAN finite-difference Γ-point phonons with their ground state (24 atoms, 75 k-points, spin-polarised): 46 min on 16 vCPUs (AMD EPYC).", "r²SCAN single point with Berry-phase polarisation, 21 runs (24 atoms, 175 k-points, spin-polarised): 2.4 to 6.3 min each on 16 vCPUs (AMD EPYC), summing to 96 min.", "HSE06 single point (24 atoms, 30 k-points, spin-polarised): 57 s on 16 vCPUs (AMD EPYC).", "HSE06 DFPT permittivity and Born charges with their ground state (24 atoms, 30 k-points, spin-polarised): 31 min on 32 vCPUs (AMD EPYC).", "PBEsol+U single point, 4 runs (24 atoms, spin-polarised): from 14 s (24 k-points, light settings) to 21 s (30 k-points) on 4 vCPUs (AMD EPYC), summing to 68 s.", "PBEsol+U single point (24 atoms, 147 k-points, spin-polarised): 24 s on 16 vCPUs (AMD EPYC).", "PBEsol+U search for the lowest filling of the orbitals, 2 runs (24 atoms, 8 k-points, spin-polarised, light settings): 8 to 43 s each on 4 vCPUs (AMD EPYC).", "PBEsol+U relaxation (24 atoms, 30 k-points, spin-polarised, 6 steps): 23 s on 16 vCPUs (AMD EPYC).", "PBEsol+U single point with band energies, 3 runs (24 atoms, 147 k-points, spin-polarised): from 17 s (bands at 15 k-points) to 83 s (bands at 77 k-points) on 16 vCPUs (AMD EPYC), summing to 2.0 min.", "PBEsol+U DFPT Γ-point phonons, permittivity and Born charges with their ground state (24 atoms, 75 k-points, 144-point k-mesh for the field's response in a reduced basis, spin-polarised): 48 min on 16 vCPUs (AMD EPYC).", "Together these used 68 vCPU-hours."]}}